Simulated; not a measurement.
{"formula": "Mg5Ir2", "space_group": "P6_3/mmc", "property": "electric field gradients and quadrupole couplings", "method": {"name": "r²SCAN", "program": "dft", "known_error": "These runs use's own PAW data, which differ from the ground state's."}, "notes": ["The gradients are for atoms at rest. Vzz is the tensor's principal value of largest size. A coupling is the size of eQVzz/h, for the isotope's tabulated quadrupole moment Q (Stone, IAEA, INDC(NDS)-0833, 2021). A site's number counts its element's sites in the structure's order.", "Spin–orbit coupling is left out, which can move the gradients at and beside Ir. In our tests it moved some heavy elements' by next to nothing, and Bi's in Bi₂Se₃ by over half."], "caution": "Some of these results are doubtful; see the notes after them.", "structure": {"cell": {"a": 8.528, "c": 7.997}, "sites": [["Mg", "2a", 0, 0, 0], ["Mg", "6h", 0.5387, 0.0774, 0.25], ["Mg", "12k", 0.1902, 0.3804, 0.0646], ["Ir", "2c", "1/3", "2/3", 0.25], ["Ir", "6h", 0.8792, 0.7584, 0.25]], "relaxed_in": "r²SCAN", "starting_structure": "a guess, made by putting other elements into another crystal's structure, and relaxing or resizing it with learned potentials"}, "values": {"sites": {"Mg1": {"Vzz_1e21_V_per_m2": -1.68, "asymmetry": 0.0, "isotope": "25Mg", "quadrupole_coupling_size_MHz": 8.09, "highest_NQR_line_MHz": 2.43}, "Mg2": {"Vzz_1e21_V_per_m2": -4.09, "asymmetry": 0.42, "isotope": "25Mg", "quadrupole_coupling_size_MHz": 19.7, "highest_NQR_line_MHz": 5.71}, "Mg3": {"Vzz_1e21_V_per_m2": -1.58, "asymmetry": 0.7, "isotope": "25Mg", "quadrupole_coupling_size_MHz": 7.61, "highest_NQR_line_MHz": 2.12}, "Ir1": {"Vzz_1e21_V_per_m2": -3.42, "asymmetry": 0.0, "Vzz_axis": "along c", "isotope": "191Ir", "quadrupole_coupling_size_MHz": 67.5, "highest_NQR_line_MHz": 33.7}, "Ir2": {"Vzz_1e21_V_per_m2": -22.2, "asymmetry": 0.62, "Vzz_axis": "at right angles to c", "isotope": "191Ir", "quadrupole_coupling_size_MHz": 438, "highest_NQR_line_MHz": 233}}}, "ground_state": {"method": "r²SCAN", "program": "dft", "energy_above_hull_meV_per_atom": 8, "magnetic_order": "none"}, "notes_on_the_results": {"notes": ["At Ir1, a coarser mesh of k-points changes the gradient by 15%.", "By Löwdin's projections in the DFT code, Ir1's d orbitals hold 9.00 electrons, and dxy + dx²−y² − (dxz + dyz)/2 − dz² is +0.01, with z along the axis of Vzz; Ir2's d orbitals hold 8.77 electrons, and dxy + dx²−y² − (dxz + dyz)/2 − dz² is +0.06, with z along the axis of Vzz. These counts move charge from anions to cations, so they compare only between sites with like neighbours, and to about 0.03 electron. A positive imbalance makes Vzz more positive, but uneven p orbitals, which aren't counted, often outweigh it.", "The gradient at Ir1 and Ir2 is less sure than the known error says.", "At Mg1, Mg2 and Mg3, a coarser mesh of k-points may change the gradient by up to a quarter, or by 0.04 × 10²¹ V/m² where it is small."]}, "run_times": {"this_property": ["r²SCAN single point with electric field gradients (28 atoms, 252 k-points): 2.5 min on 4 vCPUs (Intel Xeon).", "r²SCAN single point with electric field gradients on a coarser k-mesh as a check (28 atoms, 150 k-points): 2.6 min on 4 vCPUs (Intel Xeon).", "r²SCAN single point (28 atoms, 252 k-points): 33 s on 16 vCPUs (Intel Xeon).", "Together these used 30 vCPU-minutes."]}}